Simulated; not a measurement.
{"formula": "TlFeVS3", "space_group": "P2_1/m", "property": "band gap", "method": {"name": "HSE06, without phonons or spin–orbit coupling, but for the values that name the coupling", "program": "dft", "known_error": "In our tests on 44 magnetic insulators of 3d metals, HSE06 missed the measured gap, mostly an edge of absorption, by 0.7 eV on average, and was usually too wide."}, "notes": ["Whether the gap is direct is judged in the zone of the magnetic cell, which is twice as large as the crystal's primitive cell and folds its bands.", "HSE06 can open a false gap in a magnetic chalcogenide, pnictide or intermetallic compound of V, Cr, Fe, Co or Ni that is really a metal, or make a real gap far too wide: in one of our tests three times the measured one.", "That is with the moments along c, and is only an estimate, since a magnet's band edges may be other states in the two methods.", "The remaining notes are on the crystal's structure and ground state.", "r²SCAN's large moments can open a gap in a chalcogenide or pnictide of Fe, Co or Ni that is really a metal, as FeSe is, though a real gap may also be over twice as wide.", "r²SCAN can choose the wrong magnetic order, or give one to a crystal that really has none."], "values": {"band_gap_eV": 1.26, "gap_type": "indirect", "least_direct_gap_eV": 1.32, "band_gap_with_spin_orbit_eV": 1.24}, "structure": {"cell": {"a": 8.042, "b": 3.624, "c": 9.468, "beta": 114.12}, "sites": [["Tl", "2e", 0.0231, 0.25, 0.2503], ["Fe", "2e", 0.4584, 0.25, 0.8746], ["V", "2e", 0.5409, 0.25, 0.343], ["S", "2e", 0.2456, 0.25, 0.6368], ["S", "2e", 0.3426, 0.25, 0.0615], ["S", "2e", 0.6526, 0.25, 0.6259]], "relaxed_in": "r²SCAN", "starting_structure": "a calculated one from the Open Quantum Materials Database"}, "ground_state": {"method": "r²SCAN", "program": "dft", "energy_above_hull_meV_per_atom": 14, "band_gap_eV": 0.39, "band_gap_with_spin_orbit_eV": 0.37, "magnetic_order": "antiferromagnetic"}, "notes_on_the_results": {"notes": ["HSE06 was started in more than one way, since it can stay in whichever state of an open shell it begins with.", "The run that is given began from a filling of the orbitals that a search in PBEsol+U had found, with a U on the d or f orbitals in its semilocal first stage alone.", "It ends 1.2 meV per atom below the state that HSE06 reaches from r²SCAN's moments alone, on the same structure, though in another build of the DFT code.", "Its run allowed the orbitals less symmetry than the structure, which wasn't relaxed in that state.", "If they have broken that symmetry, a distortion would probably widen the gap, and an edge may lie at only some of the k-points that the structure makes equivalent.", "The gap with spin–orbit coupling is HSE06's, less the 0.02 eV that the coupling takes from the gap in r²SCAN on this structure.", "The coupling changes the ground state's gap by at most a third, and on average narrows its direct gaps by under a third of the least one, so the bands are taken not to be inverted by it."]}, "run_times": {"this_property": ["HSE06 single point with band energies (24 atoms, 18 k-points, bands at 11 k-points, spin-polarised): 2.3 min on 16 vCPUs (Intel Xeon).", "PBEsol+U single point (24 atoms, 8 k-points, spin-polarised): 26 s on 4 vCPUs (Intel Xeon).", "PBEsol+U single point, 7 runs (24 atoms, 8 k-points, spin-polarised): 11 to 31 s each on 16 vCPUs (Intel Xeon), summing to 2.0 min.", "PBEsol+U search for the lowest filling of the orbitals (24 atoms, 8 k-points, spin-polarised, light settings): 8.2 min on 4 vCPUs (Intel Xeon).", "HSE06 single point with band energies (24 atoms, 18 k-points, bands at 11 k-points, spin-polarised): 24 min on 32 vCPUs (Intel Xeon).", "Together these used 14 vCPU-hours."]}}